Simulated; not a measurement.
{"formula": "Sr4NiO6", "space_group": "R-3c", "property": "infrared spectrum", "method": {"name": "r²SCAN+U (U = 2.4 eV on Ni), from the harmonic vibrations at Γ and the Born charges", "program": "dft", "known_error": "In our tests of r²SCAN on 200 measured infrared and Raman lines of 41 crystals, half of the frequencies were within 1.6% and nine in ten within 7%, soft ones worst, but no intensity was compared with a measurement."}, "notes": ["By symmetry, the optical modes are 4A1g + 10Eg, seen in Raman spectra alone; 6A2u + 11Eu, seen in infrared spectra alone; and 5A1u + 6A2g, seen in neither.", "Only a few kinds of bond are examined in naming a mode's motion, so it may also stretch others.", "The lines are at their harmonic, transverse frequencies. Stability away from Γ wasn't calculated. Intensities are areas, averaged over directions and for a mole of the formula as it's written. A relative one has the largest as 100, and is null where symmetry forbids the line. Brackets give the direction of the field that is absorbed. Only the main shares of the kinetic energy are given.", "The remaining notes are on the crystal's structure and ground state.", "In a compound of low-spin Fe, Co or Ni without moments, the gap in r²SCAN+U can be too wide as well as too narrow."], "caution": "Some of these results are doubtful; see the notes after them.", "values": {"infrared_active_lines": 17, "strongest_line_cm-1": 457, "its_intensity_km_per_mol": 1460, "total_intensity_km_per_mol": 6241, "highest_polar_longitudinal_frequency_cm-1": 552, "lines": [{"frequency_cm-1": 79, "symmetry": "Eg", "relative_intensity": null, "raman_active": true, "kinetic_energy": "Sr 88%"}, {"frequency_cm-1": 107, "symmetry": "A1g", "relative_intensity": null, "raman_active": true, "kinetic_energy": "Sr 98%"}, {"frequency_cm-1": 114, "symmetry": "Eu (⊥ c)", "relative_intensity": 4, "raman_active": false, "kinetic_energy": "Sr 96%"}, {"frequency_cm-1": 117, "symmetry": "Eg", "relative_intensity": null, "raman_active": true, "kinetic_energy": "Sr 100%"}, {"frequency_cm-1": 120, "symmetry": "A2g", "relative_intensity": null, "raman_active": false, "kinetic_energy": "Sr 99%"}, {"frequency_cm-1": 138, "symmetry": "A2u (∥ c)", "relative_intensity": 0, "raman_active": false, "kinetic_energy": "Sr 98%"}, {"frequency_cm-1": 145, "symmetry": "A2u (∥ c)", "relative_intensity": 10, "raman_active": false, "kinetic_energy": "Sr 75%"}, {"frequency_cm-1": 146, "symmetry": "Eu (⊥ c)", "relative_intensity": 9, "raman_active": false, "kinetic_energy": "Sr 77%"}, {"frequency_cm-1": 160, "symmetry": "A1u", "relative_intensity": null, "raman_active": false, "kinetic_energy": "Sr 98%"}, {"frequency_cm-1": 166, "symmetry": "A2g", "relative_intensity": null, "raman_active": false, "kinetic_energy": "Sr 97%"}, {"frequency_cm-1": 166, "symmetry": "Eg", "relative_intensity": null, "raman_active": true, "kinetic_energy": "Sr 99%"}, {"frequency_cm-1": 171, "symmetry": "Eu (⊥ c)", "relative_intensity": 6, "raman_active": false, "kinetic_energy": "Sr 95%"}, {"frequency_cm-1": 190, "symmetry": "Eu (⊥ c)", "relative_intensity": 49, "raman_active": false, "kinetic_energy": "O 49%, Ni 40%", "motion": "shifts NiO₆ groups"}, {"frequency_cm-1": 197, "symmetry": "Eg", "relative_intensity": null, "raman_active": true, "kinetic_energy": "Sr 98%"}, {"frequency_cm-1": 205, "symmetry": "Eu (⊥ c)", "relative_intensity": 60, "raman_active": false, "kinetic_energy": "Sr 43%, O 37%, Ni 20%"}, {"frequency_cm-1": 223, "symmetry": "A1u", "relative_intensity": null, "raman_active": false, "kinetic_energy": "O 50%, Ni 49%", "motion": "shifts NiO₆ groups"}, {"frequency_cm-1": 227, "symmetry": "A2g", "relative_intensity": null, "raman_active": false, "kinetic_energy": "O 97%", "motion": "turns NiO₆ groups"}, {"frequency_cm-1": 233, "symmetry": "A2g", "relative_intensity": null, "raman_active": false, "kinetic_energy": "Sr 94%"}, {"frequency_cm-1": 245, "symmetry": "A2u (∥ c)", "relative_intensity": 82, "raman_active": false, "kinetic_energy": "O 45%, Sr 45%"}, {"frequency_cm-1": 247, "symmetry": "A1g", "relative_intensity": null, "raman_active": true, "kinetic_energy": "O 98%", "motion": "turns NiO₆ groups"}, {"frequency_cm-1": 296, "symmetry": "Eg", "relative_intensity": null, "raman_active": true, "kinetic_energy": "O 96%", "motion": "turns NiO₆ groups"}, {"frequency_cm-1": 309, "symmetry": "A2u (∥ c)", "relative_intensity": 0, "raman_active": false, "kinetic_energy": "O 97%", "motion": "bends NiO₆ groups"}, {"frequency_cm-1": 318, "symmetry": "Eg", "relative_intensity": null, "raman_active": true, "kinetic_energy": "O 92%", "motion": "turns NiO₆ groups"}, {"frequency_cm-1": 333, "symmetry": "A1u", "relative_intensity": null, "raman_active": false, "kinetic_energy": "O 95%", "motion": "bends NiO₆ groups"}, {"frequency_cm-1": 363, "symmetry": "Eu (⊥ c)", "relative_intensity": 0, "raman_active": false, "kinetic_energy": "O 90%"}, {"frequency_cm-1": 375, "symmetry": "Eu (⊥ c)", "relative_intensity": 1, "raman_active": false, "kinetic_energy": "O 86%", "motion": "bends NiO₆ groups"}, {"frequency_cm-1": 389, "symmetry": "Eu (⊥ c)", "relative_intensity": 16, "raman_active": false, "kinetic_energy": "O 74%, Ni 25%"}, {"frequency_cm-1": 395, "symmetry": "Eg", "relative_intensity": null, "raman_active": true, "kinetic_energy": "O 98%", "motion": "bends NiO₆ groups"}, {"frequency_cm-1": 395, "symmetry": "Eu (⊥ c)", "relative_intensity": 16, "raman_active": false, "kinetic_energy": "O 92%", "motion": "bends NiO₆ groups"}, {"frequency_cm-1": 396, "symmetry": "A2u (∥ c)", "relative_intensity": 15, "raman_active": false, "kinetic_energy": "O 60%, Ni 30%", "motion": "stretches Ni–O antisymmetrically"}, {"frequency_cm-1": 409, "symmetry": "Eg", "relative_intensity": null, "raman_active": true, "kinetic_energy": "O 100%", "motion": "stretches Ni–O antisymmetrically"}, {"frequency_cm-1": 429, "symmetry": "Eg", "relative_intensity": null, "raman_active": true, "kinetic_energy": "O 99%"}, {"frequency_cm-1": 437, "symmetry": "A2g", "relative_intensity": null, "raman_active": false, "kinetic_energy": "O 93%", "motion": "bends NiO₆ groups"}, {"frequency_cm-1": 443, "symmetry": "A1u", "relative_intensity": null, "raman_active": false, "kinetic_energy": "O 67%, Ni 33%", "motion": "stretches Ni–O antisymmetrically"}, {"frequency_cm-1": 451, "symmetry": "A2u (∥ c)", "relative_intensity": 58, "raman_active": false, "kinetic_energy": "O 66%, Ni 33%", "motion": "bends NiO₆ groups"}, {"frequency_cm-1": 455, "symmetry": "Eg", "relative_intensity": null, "raman_active": true, "kinetic_energy": "O 99%"}, {"frequency_cm-1": 457, "symmetry": "Eu (⊥ c)", "relative_intensity": 100, "raman_active": false, "kinetic_energy": "O 62%, Ni 36%", "motion": "bends NiO₆ groups"}, {"frequency_cm-1": 485, "symmetry": "A1g", "relative_intensity": null, "raman_active": true, "kinetic_energy": "O 100%", "motion": "bends NiO₆ groups"}, {"frequency_cm-1": 495, "symmetry": "A2g", "relative_intensity": null, "raman_active": false, "kinetic_energy": "O 99%", "motion": "stretches Ni–O symmetrically"}, {"frequency_cm-1": 498, "symmetry": "Eu (⊥ c)", "relative_intensity": 2, "raman_active": false, "kinetic_energy": "O 74%, Ni 25%", "motion": "bends NiO₆ groups"}, {"frequency_cm-1": 520, "symmetry": "A1g", "relative_intensity": null, "raman_active": true, "kinetic_energy": "O 100%", "motion": "stretches Ni–O symmetrically"}, {"frequency_cm-1": 520, "symmetry": "A1u", "relative_intensity": null, "raman_active": false, "kinetic_energy": "O 87%", "motion": "bends NiO₆ groups"}]}, "structure": {"cell": {"a": 9.574, "c": 11.827}, "sites": [["Sr", "6a", 0, 0, 0.25], ["Sr", "18e", 0.3717, 0, 0.25], ["Ni", "6b", 0, 0, 0], ["O", "36f", 0.0244, 0.1775, 0.4051]], "relaxed_in": "r²SCAN+U (U = 2.4 eV on Ni)", "starting_structure": "a guess, made by putting other elements into another crystal's structure, and relaxing or resizing it with learned potentials"}, "ground_state": {"method": "r²SCAN+U", "program": "dft", "energy_above_hull_meV_per_atom": 18, "magnetic_order": "none"}, "notes_on_the_results": {"notes": ["The second strongest line, at 245 cm⁻¹, is 82% as strong as the strongest, so a small error could make them change places.", "The Born charges, as means over directions and each element's atoms, are 2.56 for Sr, 2.02 for Ni and −2.04 for O. A line's dipole needn't follow from the mean Born charges, since their principal values run from 1.60 to 4.14 for Sr and from −2.99 to −1.50 for O."]}, "run_times": {"this_property": ["r²SCAN+U DFPT Γ-point phonons, permittivity and Born charges with their ground state (22 atoms, 54 k-points, 96-point k-mesh for the field's response in a reduced basis): 10 min on 16 vCPUs (AMD EPYC)."]}}